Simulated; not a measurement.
{"step": "Al(N(CH3)2)* → Al* + N(CH3)2*", "face": "Al₃Ta(110)", "about": "Part of a network of reactions for the thermal atomic layer deposition of Al3Ta on itself. The slab was cut from the crystal at rev-vdW-DF2's lattice (a = 3.846, c = 8.550 Å), and is 8.1 Å thick, with its lowest 57% of atoms held and Al outermost. In rev-vdW-DF2 it had the lowest surface energy of 23 endings of 9 low-index faces that aren't polar, each in its smallest cell, at chemical potentials midway between those of the film's equilibria with its two neighbouring solids. In rev-vdW-DF2's tests of this slab with Cl, CO and an adatom, a finer k-mesh than the energies' moved an energy of adsorption by up to 0.01 eV (0.7%), a wider cell (where the site was the same) by 0.01 eV (0.6%), and more held layers by 0.04 eV (2.3%), where the percentages are of those energies' mean size.", "method": "Plane-wave PAW DFT in our DFT code. rev-vdW-DF2 made the structures and vibrations, from starts that learned potentials proposed, and r²SCAN+rVV10, optB88-vdW and RPBE are single points on those structures. optB88-vdW is close kin to rev-vdW-DF2, so their agreement shows little, and RPBE has no dispersion, so it binds large fragments too weakly. A star marks what is adsorbed. Each fragment is alone in its cell on a clean face, where a film that grows is crowded and rough. Energies are electronic, with no zero-point energy unless they say so. The slab is Al66Ta18, with its lowest 48 atoms held, in a cell of 1.40 nm² by 25 Å, with a dipole correction. Its k-mesh is 2×2 shifted for structures and 3×3 for energies, which are extrapolated from a Gaussian smearing of 0.2 eV. Each energy had a search for lower electronic states. rev-vdW-DF2's also tested for a magnet, and the other methods have spin only where it found one. Wavenumbers are with the slab held still, so by the reduced mass the stretch of a bond to one of its atoms is too low, by up to about half where that atom is much the lighter. Reactants and products are each at their lowest found, and apart, from runs that aren't among those timed here. Atoms count as bonded within 1.22 times the sum of their covalent radii plus 0.1 Å, and hollows of different stacking aren't told apart.", "search": "The learned potential PET-MAD began 18 scans and 40 guesses with the bonds half made, and refined the lowest, which it also tried at 24 other places. Another learned potential climbed from 32 copies of the lowest tops. DFT tried 3 of the lowest paths, and a lower one may exist. Moves between sites and conformers are taken to be faster than the step. One calculator jumped between all these structures, which is the likely cause of any warning on its trajectory's energy.", "known_errors": ["Against 15 barriers of small molecules on Ru, Rh, Ir and NiAl, derived from measurements (three are those of functionals that match molecular beams, one of them RPBE), the mean absolute error was 0.41 eV (46% of the mean size) in rev-vdW-DF2, 0.50 (55%) in r²SCAN+rVV10, 0.35 (39%) in optB88-vdW and 0.16 (18%) in RPBE. On average rev-vdW-DF2 put the 7 from the gas 0.56 eV (77%) too low, the 5 splittings on the surface 0.29 eV (31%) too low and the 3 recombinations 0.28 eV (22%) too high. In rev-vdW-DF2, 29 differences between them of over 0.2 eV (0.87 on average) were 58% off, and 86% had the right sign. So rev-vdW-DF2 missed our pass mark (0.2 eV and 25%, with differences under 50% off and 85% right in sign). RPBE met it. Trends between faces are barely tested. No measured case had a halogen, a precursor or a large ligand, or was on Mo or a silicide.", "In all 26 whole reactions that were checked against tabulated enthalpies (of metal halides, carbonyls and RuO₄), all four methods put the way from the gaseous precursor to the film too far uphill, by a mean 1.6 to 1.9 eV a molecule (47% to 57% of the mean size). Their spread doesn't show this error, and how it's shared among the steps is unknown.", "A random 162 steps were searched again on PET-MAD alone, about three times as hard and from another seed. In rev-vdW-DF2 its top was over 0.1 eV lower (about 14% of a typical barrier) in 24, and that much higher in 11. Only 10 of the lower ones were converged saddles that lead to the products, and those were at most 0.5 eV lower.", "As a test of the program alone, VASP made r²SCAN+rVV10 single points on the same structures for 1099 steps of smaller fragments without spin. Its barriers differed from our DFT code's by a mean 0.004 eV (0.6% of their mean size), and by at most 0.03."], "outcome": "The top is a saddle that was converged on DFT's forces, with a negative curvature along its mode. DFT relaxations from its two sides gave the structures before and after it. Those could stop at 0.05 eV/Å, so either may be a shelf and no true minimum.", "top_above_the_reactants_eV": {"rev-vdW-DF2": 0.37, "r²SCAN+rVV10": 0.49, "optB88-vdW": 0.35, "RPBE": 0.26, "range": "0.23 eV, 63% of their mean size (0.14 eV without RPBE)"}, "reaction_energy_eV": {"rev-vdW-DF2": -0.36, "r²SCAN+rVV10": -0.33, "optB88-vdW": -0.36, "RPBE": -0.41, "range": "0.08 eV, 22% of their mean size (0.03 eV without RPBE)", "signs": "agree"}, "rates": {"about": "By transition-state theory, at kT/h over the highest in free energy of the top and the two sides, with no tunnelling, diffusion or count of equivalent paths. Where two fragments meet, a constant is per site, and is to be multiplied by both coverages. The adsorbate's atoms vibrate harmonically on a rigid slab, with imaginary modes and those under 50 cm⁻¹ raised to that, which understates the entropy of what is loosely bound.", "°C": [200, 300, 400], "forward": {"rev-vdW-DF2_zero_point_change_to_the_top_eV": -0.05, "rev-vdW-DF2_prefactor_over_the_top_at_300_°C_per_s": "3.6e+13", "log10_rate_constant_per_s": {"rev-vdW-DF2": [10.2, 10.8, 11.3], "r²SCAN+rVV10": [8.8, 9.7, 10.3], "optB88-vdW": [10.3, 11.0, 11.4], "RPBE": [11.2, 11.7, 12.0], "range": [2.4, 2.0, 1.7], "range_without_RPBE": [1.5, 1.3, 1.1]}}, "backward": {"rev-vdW-DF2_zero_point_change_to_the_top_eV": -0.04, "rev-vdW-DF2_prefactor_over_the_top_at_300_°C_per_s": "1.7e+13", "log10_rate_constant_per_s": {"rev-vdW-DF2": [5.8, 7.2, 8.1], "r²SCAN+rVV10": [4.7, 6.3, 7.3], "optB88-vdW": [6.0, 7.3, 8.2], "RPBE": [6.4, 7.7, 8.5], "range": [1.7, 1.4, 1.2], "range_without_RPBE": [1.3, 1.0, 0.9]}}}, "in_rev-vdW-DF2": {"apart": {"Al(N(CH3)2)*": "Al to 4 Al and 1 Ta; N to 1 Al", "Al*": "Al to 5 Al", "N(CH3)2*": "N to 2 Al"}, "along_the_path": {"before": {"eV_against_the_top_on_the_structures_mesh": -0.29, "parting_Al1–N6_Å": 2.03, "bonded": "Al to 5 Al; N to 1 Al"}, "top": {"eV_against_the_top_on_the_structures_mesh": 0.0, "parting_Al1–N6_Å": 2.88, "bonded": "Al to 5 Al; N to 1 Al"}, "after": {"eV_against_the_top_on_the_structures_mesh": -0.75, "parting_Al1–N6_Å": 3.82, "bonded": "Al to 5 Al; N to 2 Al"}}, "at_the_top": {"bonds_to_the_slab_Å": {"Al1–Al(s)": [2.71, 2.79, 2.88, 2.89, 2.96], "N6–Al(s)": [1.87]}, "own_bonds_Å": {"C2–N6": 1.45, "N6–C7": 1.45}, "bader_charge_e": -0.64, "bader_charges_e": {"Al1": 0.15, "C2": 0.33, "N6": -1.38, "C7": 0.33}, "work_function_eV": {"clean": 4.01, "with_it": 4.01}, "largest_move_of_a_slab_atom_Å": 0.27, "wavenumbers_cm-1": "110i 65 74 111 112 173 199 225 239 266 289 487 935 1041 1067 1111 1140 1224 1383 1404 1416 1427 1438 1457 2844 2851 2869 2884 2964 2976", "structure_Å": "Al1 0.00 0.00 1.47; C2 -2.82 1.38 2.87; H3 -3.60 2.05 3.30; H4 -2.36 0.85 3.72; H5 -3.32 0.63 2.23; N6 -1.83 2.13 2.12; C7 -1.15 3.09 2.97; H8 -0.65 2.58 3.82; H9 -1.85 3.83 3.39; H10 -0.38 3.63 2.40; Al(s) -0.15 -0.02 -1.24; Al(s) -1.48 -2.15 0.06; Al(s) 1.20 2.08 0.05; Al(s) 1.20 -2.18 0.03; Al(s) -1.55 2.13 0.27"}}, "run_times": ["a search for a fragment's poses with the learned potential PET-MAD (94 atoms): 569 s on 16 vCPUs (AMD EPYC).", "a search for a step's saddles with the learned potential PET-MAD (94 atoms): 1,482 s on 16 vCPUs (Intel Xeon).", "rev-vdW-DF2 search for a saddle and its ends in our DFT code, with the learned potential PET-MAD choosing the steps, 2 runs (94 atoms): 364 to 1,560 s each on 16 vCPUs (AMD EPYC, Intel Xeon).", "rev-vdW-DF2 relaxation of a slab in our DFT code (84 atoms): 35 s on 16 vCPUs (AMD EPYC).", "rev-vdW-DF2 single point on a slab in our DFT code, with a search for lower electronic states, 3 runs (84 to 94 atoms): 18 to 240 s each on 16 vCPUs (AMD EPYC).", "r²SCAN+rVV10 single point on a slab in our DFT code, with a search for lower electronic states, 2 runs (84 to 94 atoms): 126 to 134 s each on 16 vCPUs (AMD EPYC).", "optB88-vdW single point on a slab in our DFT code, with a search for lower electronic states, 2 runs (84 to 94 atoms): 29 to 55 s each on 16 vCPUs (AMD EPYC).", "RPBE single point on a slab in our DFT code, with a search for lower electronic states, 2 runs (84 to 94 atoms): 28 to 41 s each on 16 vCPUs (AMD EPYC).", "searches for saddles and their ends with a learned potential, and not DFT (94 atoms): 13 s on one shared H100.", "rev-vdW-DF2 force constants of an adsorbate by finite differences in our DFT code, 2 runs (94 atoms): 489 to 679 s each on 16 vCPUs (AMD EPYC)."]}